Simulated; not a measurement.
{"formula": "K3AgCo2F9", "space_group": "C2/m", "property": "magnetic ground state among collinear orders", "method": {"name": "r²SCAN+U (U = 2.3 eV on Co)", "program": "dft", "known_error": "On oxides and halides with a U in our tests, it told rightly whether a magnet has a net moment or is an antiferromagnet in 158 of 184, missed measured ordered moments by 0.3 μB on average, and gave an order to 10 of 11 that really have none. Its competing phases and elements may have used any of our builds. Put on one zero, their energies agreed within 0.13 meV per atom in nine of ten, but about one magnetic run in fifty ended in another state."}, "notes": ["The moments are spins alone, and a site's is that within a sphere whose radius is about 0.4 of its atom's shortest bond.", "A label such as F1 counts that element's sites, in the structure's order."], "caution": "Some of these results are doubtful; see the notes after them.", "values": {"magnetic_order": "antiferromagnetic", "kind_of_order_is_decided_in_this_method": true, "net_moment_μB_per_formula_unit": 0.0, "site_moments_μB": {"Ag": [0.48, -0.48], "Co": [2.54, -2.54], "F1": [0.03, -0.03], "F4": [0.05, -0.05]}, "list_of_orders": [{"order": "parallel spins on Co with Ag opposed", "energy_meV_per_magnetic_atom": 0}, {"order": "spins opposed in all of the Co–Co pairs at 4.06 Å and none at 6.01 Å", "energy_meV_per_magnetic_atom": 2.5}, {"order": "spins opposed in 5/6 of the Co–Co pairs at 4.06 Å and 1/3 at 6.01 Å", "energy_meV_per_magnetic_atom": 30}, {"order": "the ground state's order (spins opposed in 2/3 of the Co–Co pairs at 4.06 Å and 2/3 at 6.01 Å)", "energy_meV_per_magnetic_atom": 52}]}, "structure": {"cell": {"a": 10.242, "b": 5.799, "c": 7.25, "beta": 92.5}, "sites": [["K", "2a", 0, 0, 0], ["K", "4i", 0.3282, 0, 0.6702], ["Ag", "2c", 0, 0, 0.5], ["Co", "4i", 0.3389, 0, 0.1563], ["F", "2b", 0, 0.5, 0], ["F", "4e", 0.25, 0.25, 0], ["F", "4i", 0.1947, 0, 0.3271], ["F", "8j", 0.0707, 0.2556, 0.6892]], "relaxed_in": "r²SCAN+U (U = 2.3 eV on Co)", "starting_structure": "a calculated one from the Alexandria database"}, "ground_state": {"method": "r²SCAN+U", "program": "dft", "energy_above_hull_meV_per_atom": 16}, "notes_on_the_results": {"notes": ["By their coarse meshes of k-points, the list's energies can be several meV off.", "The crystal's relaxation began in space group P-3m1 with 15 atoms in the primitive cell, and didn't keep that symmetry.", "Spins are opposed in all of the Co–Co pairs at 4.06 Å and in none at 4.08 Å. The spins form alternating (010) layers, 2.9 Å apart. The pairs that F bridges at over 140° are Co–F–Co at 4.06 Å (180°) and 4.08 Å (180°), 2/3 opposed; and Ag–F–Co at 4.12 Å (171°) and 4.36 Å (172°), 2/3 opposed.", "This is the lowest state found from 11 collinear starts. The list's distances and energies, per Co, are from rougher runs with fewer k-points, on the structure to which parallel spins first relaxed. With the two compared states relaxed and with the full k-points, this state lies 6.4 meV per Co below the state whose large Co spins are parallel. The list leaves out further states, from +58 up.", "This order ends lower than in the list, after a relaxation that strains the crystal by up to 2.8% and shifts atoms by up to 0.22 Å.", "Parallel spins gain 11.7 meV per Co by a distortion that changes the crystal's symmetry, to which an opposed order led, and the comparison allows for that.", "The electrons with a U may settle in several states, and this is the lowest that a search found in this cell. A run that starts from free atoms' orbitals, with high parallel spins, ends instead in a metal. That lies 71 meV per atom above the lowest state that a search of the orbitals finds, with both on a starting guess that a learned potential had relaxed and DFT hadn't.", "The crystal has moments on Ag, which has no U, and in our tests on such compounds so narrow a gap in r²SCAN+U was typically a seventh of HSE06's."]}}